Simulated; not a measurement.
{"formula": "Pt3Bi4", "space_group": "C2/m", "property": "plasma frequency and Fermi velocity", "method": {"name": "r²SCAN+rVV10", "program": "The DFT code and BoltzTraP2 26.3.1", "known_error": "In our tests on 28 metals, its plasma frequencies missed the measured ones by 13% in the median and were mostly too high, most of all in the magnets Fe and FeSn, at 1.7 and 2.6 times the measured."}, "notes": ["BoltzTraP2 interpolated the bands from 2678 irreducible k-points. The sums over the Fermi surface are at 300 K, without spin–orbit coupling. The plasma frequency is Drude's, unscreened. All electrons are taken to have one mean free path λ, which isn't calculated. Correlations that make electrons heavier are left out."], "values": {"plasma_frequency_eV": 5.0, "rms_fermi_velocity_1e5_m_per_s": 7.21, "resistivity_times_mean_free_path_1e-16_ohm_m2": 15.0, "lowest_plasma_frequency_eV": 3.96, "highest_plasma_frequency_eV": 5.67, "resistivity_times_mean_free_path_along_best_axis_1e-16_ohm_m2": 11.8, "resistivity_times_mean_free_path_along_worst_axis_1e-16_ohm_m2": 21.9}, "structure": {"cell": {"a": 13.201, "b": 4.23, "c": 7.193, "beta": 121.24}, "sites": [["Pt", "2a", 0, 0, 0], ["Pt", "4i", 0.2551, 0, 0.2711], ["Bi", "4i", 0.1188, 0, 0.4652], ["Bi", "4i", 0.3696, 0, 0.0344]], "relaxed_in": "r²SCAN+rVV10", "starting_structure": "a calculated one from the Alexandria database"}, "ground_state": {"method": "r²SCAN+rVV10", "program": "dft", "energy_above_hull_meV_per_atom": 25, "magnetic_order": "none"}, "notes_on_the_results": {"notes": ["The plasma frequency is 5.67 eV along b, 5.20 at 7° from c and 3.96 at 7° from the normal to the bc plane, with a root mean square of 5.00. On their own k-mesh, these sums have 0.45 states per eV and atom at the Fermi level.", "The resistivity times λ is 11.8 × 10⁻¹⁶ Ω m² along b, 14.3 at 8° from c and 21.9 at 8° from the normal to the bc plane, with a harmonic mean of 15.0."]}, "run_times": {"this_property": ["r²SCAN+rVV10 single point with band energies, 8 runs (7 atoms, 288 k-points): from 10 s (bands at 125 k-points) to 29 s (bands at 1,339 k-points) on 16 vCPUs (AMD EPYC), summing to 2.6 min.", "BoltzTraP2, band interpolation and Boltzmann transport, 4 runs (7 atoms, 5 bands): from 10 s (125 irreducible k-points) to 50 s (2,678 irreducible k-points) on 4 vCPUs (AMD EPYC), summing to 85 s.", "Together these used 48 vCPU-minutes."]}}